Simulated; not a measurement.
{"formula": "Tl2CdSnTe4", "space_group": "I-42m", "property": "phonon spectrum", "method": {"name": "harmonic phonons by finite displacements in r²SCAN+rVV10", "program": "The DFT code for the forces and phonopy 4.13 for the interpolation, with our own scripts for the force constants and sums", "known_error": "In our tests of r²SCAN on insulators without moments, the highest optical frequency at Γ, without any longitudinal shift, was typically 1.3% from the measured one (91 crystals) and the entropy at 298 K 1.2% (62), with nine in ten within about 6 and 4%, but one soft polar mode was 30% too low."}, "notes": ["The force constants are from frozen waves at 4 distinct wavevectors, on a superlattice that is at least 14 Å across.", "The LO–TO splitting is from Born charges and ε∞ found by perturbation theory with r²SCAN.", "The optical frequencies at Γ are without the shift of the longitudinal modes.", "The sums over the modes are given whether or not the crystal survives to each temperature, and leave out anharmonicity and thermal expansion.", "An instability between the calculated wavevectors could be missed, as could a weak one to a uniform strain.", "The Debye temperature is that of a Debye spectrum with the same mean frequency, and can lie far from the usual one, which rests on the sound waves.", "The dispersion's lines are in the reciprocal axes of the conventional cell, and run from Γ up to the wave that doubles the primitive cell. A point with * is interpolated, which is least sure for the lowest branches, and can make a real mode imaginary. At ζ = 0 the longitudinal modes have their shift for that direction.", "Wavevectors q are in the reciprocal axes of the conventional cell.", "The vibrations are calculated without spin–orbit coupling, which can shift them with such heavy atoms.", "The remaining notes are on the crystal's structure and ground state.", "Without spin–orbit coupling, a narrow gap in r²SCAN+rVV10 of a compound of Sb, Te, Hg or Tl can be too wide as well as too narrow."], "structure": {"cell": {"a": 8.507, "c": 7.221}, "sites": [["Tl", "4c", 0, 0.5, 0], ["Cd", "2a", 0, 0, 0], ["Sn", "2b", 0, 0, 0.5], ["Te", "8i", 0.1807, 0.1807, 0.2595]], "relaxed_in": "r²SCAN+rVV10", "starting_structure": "a measured one from the Crystallography Open Database"}, "values": {"has_imaginary_modes": false, "highest_frequency_cm-1": 194, "optical_frequencies_at_gamma_cm-1": [25, 27, 27, 32, 39, 39, 45, 45, 72, 76, 76, 76, 85, 105, 113, 113, 130, 133, 176, 176, 191], "highest_longitudinal_frequency_at_gamma_cm-1": 194, "frequencies_at_zone_boundary_cm-1": {"q = (1/2, 1/2, 0)": [18, 23, 27, 31, 32, 37, 43, 45, 51, 52, 54, 65, 71, 78, 84, 86, 103, 115, 119, 131, 133, 176, 183, 190], "q = (0, 0, 1)": [19, 25, 25, 34, 34, 45, 47, 47, 57, 57, 57, 59, 75, 75, 80, 88, 107, 118, 118, 132, 133, 180, 180, 190], "q = (1/2, 0, 1/2)": [25, 27, 28, 31, 40, 41, 43, 48, 48, 51, 60, 60, 68, 73, 75, 78, 112, 116, 118, 122, 149, 177, 179, 188]}, "dispersion_cm-1": {"(ζ, 0, 0)": {"ζ = 0": [0, 0, 0, 25, 27, 28, 32, 39, 41, 45, 48, 72, 76, 76, 85, 89, 105, 113, 117, 130, 133, 176, 182, 191], "ζ = 1/4*": [8, 13, 23, 26, 28, 29, 36, 41, 41, 47, 48, 71, 75, 76, 86, 87, 105, 114, 117, 131, 133, 177, 182, 191], "ζ = 1/2*": [15, 22, 27, 29, 34, 38, 42, 44, 46, 50, 51, 66, 75, 76, 84, 87, 105, 116, 117, 131, 133, 179, 181, 190], "ζ = 3/4*": [18, 25, 26, 31, 35, 42, 46, 47, 54, 54, 55, 62, 75, 75, 81, 88, 106, 118, 118, 132, 133, 180, 180, 190], "ζ = 1": [19, 25, 25, 34, 34, 45, 47, 47, 57, 57, 57, 59, 75, 75, 80, 88, 107, 118, 118, 132, 133, 180, 180, 190]}, "(ζ, ζ, 0)": {"ζ = 0": [0, 0, 0, 25, 27, 28, 32, 39, 41, 45, 48, 72, 76, 76, 85, 89, 105, 113, 117, 130, 133, 176, 182, 191], "ζ = 1/8*": [7, 8, 17, 25, 28, 28, 34, 38, 42, 46, 49, 72, 74, 78, 85, 88, 105, 114, 117, 130, 133, 176, 182, 191], "ζ = 1/4*": [13, 15, 28, 29, 29, 32, 36, 39, 44, 48, 51, 70, 73, 81, 83, 86, 104, 114, 118, 131, 133, 176, 182, 191], "ζ = 3/8*": [17, 20, 27, 30, 34, 34, 42, 43, 46, 52, 52, 67, 71, 80, 83, 86, 103, 115, 118, 131, 133, 176, 183, 191], "ζ = 1/2": [18, 23, 27, 31, 32, 37, 43, 45, 51, 52, 54, 65, 71, 78, 84, 86, 103, 115, 119, 131, 133, 176, 183, 190]}, "(0, 0, ζ)": {"ζ = 0": [0, 0, 0, 27, 27, 32, 36, 39, 39, 45, 45, 72, 76, 76, 76, 85, 105, 113, 113, 130, 153, 176, 176, 194], "ζ = 1/4*": [10, 10, 30, 30, 30, 36, 41, 41, 44, 47, 47, 70, 73, 75, 75, 76, 111, 114, 114, 127, 153, 177, 177, 193], "ζ = 1/2*": [14, 14, 34, 34, 38, 43, 43, 46, 52, 52, 55, 66, 67, 74, 75, 75, 114, 116, 116, 122, 151, 178, 178, 190], "ζ = 3/4*": [20, 20, 28, 35, 35, 45, 45, 45, 55, 56, 56, 62, 75, 75, 77, 83, 109, 118, 118, 125, 143, 180, 180, 189], "ζ = 1": [19, 25, 25, 34, 34, 45, 47, 47, 57, 57, 57, 59, 75, 75, 80, 88, 107, 118, 118, 132, 133, 180, 180, 190]}}, "density_of_states": {"bin_width_cm-1": 10, "percent_of_modes": [0, 3, 9, 12, 14, 8, 5, 12, 4, 0, 3, 10, 4, 2, 2, 0, 0, 6, 5, 1]}, "mean_frequency_cm-1": 81, "mean_frequency_by_element_cm-1": {"Tl": 37, "Cd": 89, "Sn": 129, "Te": 89}, "debye_temperature_of_the_mean_frequency_K": 156, "widest_gap_cm-1": 23, "branch_groups": [{"branches": 16, "range_cm-1": [0, 89], "kinetic_energy_percent": {"Te": 46, "Tl": 37}}, {"branches": 5, "range_cm-1": [103, 153], "kinetic_energy_percent": {"Te": 68, "Cd": 30}}, {"branches": 3, "range_cm-1": [176, 194], "kinetic_energy_percent": {"Sn": 57, "Te": 40}}], "zero_point_energy_meV_per_atom": 15.1, "vibrational_free_energy_meV_per_atom": {"50 K": 12, "100 K": 1, "200 K": -38, "298 K": -88, "600 K": -286, "1000 K": -609}, "vibrational_entropy_J_per_K_mol_atoms": {"50 K": 14.6, "100 K": 28.0, "200 K": 44.0, "298 K": 53.7, "600 K": 71.0, "1000 K": 83.7}, "isochoric_heat_capacity_J_per_K_mol_atoms": {"50 K": 16.4, "100 K": 21.7, "200 K": 24.0, "298 K": 24.5, "600 K": 24.8, "1000 K": 24.9}, "isochoric_specific_heat_at_298_K_J_per_g_K": 0.17, "mean_on_site_force_constant_N_per_m": {"Tl": 19, "Cd": 66, "Sn": 144, "Te": 75}, "rms_displacement_along_one_axis_at_298_K_Å": {"Tl": 0.203, "Cd": 0.16, "Sn": 0.131, "Te": 0.137}, "rms_displacement_along_one_axis_at_0_K_Å": {"Tl": 0.051, "Cd": 0.049, "Sn": 0.042, "Te": 0.044}, "rms_displacement_by_axis_at_298_K_Å": {"Tl": {"c": 0.194, "perpendicular to c": 0.208}, "Cd": {"c": 0.118, "perpendicular to c": 0.177}, "Sn": {"c": 0.112, "perpendicular to c": 0.14}, "Te": {"c": 0.138, "perpendicular to c": 0.136}}}, "ground_state": {"method": "r²SCAN+rVV10", "program": "dft", "energy_above_hull_meV_per_atom": 0, "magnetic_order": "none"}, "notes_on_the_results": {"notes": ["The zone's boundary is listed only where a wave doubles the cell. The softest mode there has 96% of its kinetic energy on Tl, and moves the atoms mostly along c. Tl moves furthest."]}, "run_times": {"this_property": ["r²SCAN+rVV10 single point (8 atoms, 6×6×6 k-mesh): 27 s on 4 vCPUs (AMD EPYC).", "r²SCAN+rVV10 single point, 35 runs: from 17 s (8 atoms, 6×6×6 k-mesh) to 50 s (16 atoms, 108 k-points) on 16 vCPUs (AMD EPYC), summing to 18 min.", "r²SCAN DFPT permittivity and Born charges with their ground state (8 atoms, 144 k-points, further k-points of its own for the field's response): 3.0 min on 4 vCPUs (Intel Xeon 6975P-C).", "phonopy, phonon spectrum and thermal properties from given force constants (8 atoms): 3 s on 4 vCPUs (AMD EPYC).", "phonopy, phonon density of states from given force constants (8 atoms): 2 s on 4 vCPUs (AMD EPYC).", "phonopy, phonon dispersion from given force constants (8 atoms): 2 s on 4 vCPUs (AMD EPYC).", "Together these used 5.1 vCPU-hours."]}}